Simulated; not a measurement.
{"formula": "CuHfSnS4", "space_group": "Imma", "property": "band gap", "method": {"name": "HSE06, without phonons or spin–orbit coupling, but for the values that name the coupling", "program": "dft", "known_error": "In our tests HSE06 closed several narrow gaps, of up to 0.3 eV, and an optical one of 0.75 eV. A zero can also be false where the real crystal has a lower symmetry."}, "notes": ["The calculation keeps the crystal's symmetry, so it could miss a gap that needs orbitals or charges to order, or atoms to pair."], "values": {"band_gap_eV": 0.0, "band_gap_with_spin_orbit_eV": 0.0}, "structure": {"cell": {"a": 7.352, "b": 7.432, "c": 10.743}, "sites": [["Cu", "4e", 0, 0.25, 0.6237], ["Hf", "4c", 0.25, 0.25, 0.25], ["Sn", "4a", 0, 0, 0], ["S", "8h", 0, 0.0085, 0.249], ["S", "8i", 0.2415, 0.25, 0.4856]], "relaxed_in": "r²SCAN", "starting_structure": "a calculated one from the Alexandria database"}, "ground_state": {"method": "r²SCAN", "program": "dft", "energy_above_hull_meV_per_atom": 61, "band_gap_eV": 0.0, "band_gap_with_spin_orbit_eV": 0.0, "magnetic_order": "none"}, "notes_on_the_results": {"notes": ["When HSE06 is made self-consistent with spin–orbit coupling, there is still no gap."]}, "run_times": {"this_property": ["HSE06 single point with band energies (14 atoms, 48 k-points, bands at 5 k-points): 32 s on 16 vCPUs (Intel Xeon).", "HSE06 single point (14 atoms, 48 k-points): 26 s on 16 vCPUs (Intel Xeon).", "r²SCAN+SOC single point with band energies (14 atoms, 5×5×5 k-mesh, with a search for the band edges over many further k-points): 84 s on 16 vCPUs (Intel Xeon).", "HSE06+SOC single point with band energies (14 atoms, 48 k-points, bands at 3 k-points): 3.6 min on 32 vCPUs (Intel Xeon).", "Together these used 2.5 vCPU-hours."]}}